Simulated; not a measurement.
{"formula": "CdTe", "space_group": "F-43m", "property": "an insulator's gap by self-consistent GW, the same whatever the starting functional", "method": {"name": "QSGW, starting from the crystal as relaxed in r²SCAN+rVV10", "program": "VASP 6.6.1; our DFT code", "as_run": ["QSGW, by VASP on top of our DFT code's G₀W₀, on the structure that r²SCAN+rVV10 relaxed in our DFT code, without spin–orbit coupling or phonons. Starting from HSE06, the levels and orbitals are iterated in both G and the screening."], "by_quantity": ["band gap, least direct gap: QSGW"], "in_general": "Quasiparticle self-consistent GW iterates the levels and orbitals until they reproduce themselves, so it doesn't depend on the starting functional. Its screening lacks the attraction between electrons and holes and is too weak, so its gaps were 0.55 eV wider than measured ones on average over 154 crystals (Großmann and colleagues, 2025). Spin–orbit coupling and phonons, which both narrow gaps, are left out. Our DFT code calculates the first step and VASP the further cycles. Our own scripts extrapolate the first step in plane waves and k-points, add the cycles' change, corrected for their coarse mesh, and interpolate onto denser bands."}, "notes": ["QSGW, by VASP on top of our DFT code's G₀W₀, on the structure that r²SCAN+rVV10 relaxed in our DFT code, without spin–orbit coupling or phonons. Starting from HSE06, the levels and orbitals are iterated in both G and the screening.", "Spin–orbit coupling on Te can narrow the gap by tenths of an eV or more where its p or d states form a band edge, above all a degenerate one."], "structure": {"cell": {"a": 6.52}, "sites": [["Cd", "4a", 0, 0, 0], ["Te", "4c", 0.25, 0.25, 0.25]], "relaxed_in": "r²SCAN+rVV10", "starting_structure": "a measured one from the Crystallography Open Database"}, "values": {"band_gap_by_QSGW_in_eV": 2.11, "least_direct_gap_by_QSGW_in_eV": 2.11}, "notes_on_the_results": {"notes": ["Band gap by QSGW: 2.11 eV, direct, at Γ.", "Between the two edge states HSE06 gives a gap of 1.58 eV, one step of GW from it gives 1.97 and QSGW gives 2.11."], "on_the_method": {"caveats": ["The numerical error is about ±0.09 eV, its largest part from the first step's extrapolations."], "uncertainty_of_the_calculation": {"band gap": "0.09 eV"}}}, "run_times": {"this_calculation": ["Our DFT code, G₀W₀@HSE06 quasiparticle energies with their ground state, 2 runs (2 atoms, 175 bands, 100 eV screening cutoff): 32 s (4×4×4 k-mesh) and 69 s (5×5×5 k-mesh) on 4 vCPUs (AMD EPYC).", "Our DFT code, G₀W₀@r²SCAN quasiparticle energies with their ground state, 3 runs (2 atoms, 2×2×2 k-mesh): from 3 s (175 bands, 100 eV screening cutoff) to 2.6 min (1,277 bands, 400 eV screening cutoff) on 4 vCPUs (Intel Xeon), summing to 3.1 min.", "Our DFT code, G₀W₀@r²SCAN quasiparticle energies with their ground state (2 atoms, 2×2×2 k-mesh, 2,331 bands, 600 eV screening cutoff): 3.6 min on 16 vCPUs (Intel Xeon).", "Our DFT code, r²SCAN+rVV10 single point with band energies, 2 runs (2 atoms, 5×5×5 k-mesh): 2 s (bands at 13 k-points) and 3 s (bands at 3 k-points) on 4 vCPUs."]}}